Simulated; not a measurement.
{"formula": "SrMg2Si2", "space_group": "P2_1/m", "property": "plasma frequency and Fermi velocity", "method": {"name": "r²SCAN", "program": "The DFT code and BoltzTraP2 26.3.1", "known_error": "In our tests on 28 metals, its plasma frequencies missed the measured ones by 13% in the median and were mostly too high, most of all in the magnets Fe and FeSn, at 1.7 and 2.6 times the measured."}, "notes": ["BoltzTraP2 interpolated the bands from 1870 irreducible k-points. The sums over the Fermi surface are at 300 K, without spin–orbit coupling. The plasma frequency is Drude's, unscreened. All electrons are taken to have one mean free path λ, which isn't calculated. Correlations that make electrons heavier are left out."], "structure": {"cell": {"a": 4.652, "b": 4.362, "c": 11.305, "beta": 94.56}, "sites": [["Sr", "2e", 0.1957, 0.25, 0.2546], ["Mg", "2e", 0.3405, 0.25, 0.8776], ["Mg", "2e", 0.749, 0.25, 0.5007], ["Si", "2e", 0.2766, 0.25, 0.641], ["Si", "2e", 0.8602, 0.25, 0.9902]], "relaxed_in": "r²SCAN", "starting_structure": "a calculated one from the Alexandria database"}, "values": {"plasma_frequency_eV": 2.26, "rms_fermi_velocity_1e5_m_per_s": 5.43, "resistivity_times_mean_free_path_1e-16_ohm_m2": 62.3, "lowest_plasma_frequency_eV": 0.63, "highest_plasma_frequency_eV": 3.68, "resistivity_times_mean_free_path_along_best_axis_1e-16_ohm_m2": 26.3, "resistivity_times_mean_free_path_along_worst_axis_1e-16_ohm_m2": 366}, "ground_state": {"method": "r²SCAN", "program": "dft", "energy_above_hull_meV_per_atom": 44, "magnetic_order": "none"}, "notes_on_the_results": {"notes": ["The plasma frequency is 3.68 eV along b, 1.16 normal to the bc plane and 0.63 along c, with a root mean square of 2.26. On their own k-mesh, these sums have 0.15 states per eV and atom at the Fermi level.", "The resistivity times λ is 26.3 × 10⁻¹⁶ Ω m² along b, 135 at 2° from the normal to the bc plane and 366 at 2° from c, with a harmonic mean of 62.3.", "The remaining notes are on the crystal's structure and ground state.", "The crystal lies 44 meV per atom above another structure of this formula, one built by analogy with a form of BaMg₂Si₂, in space group I4/mmm."]}, "run_times": {"this_property": ["r²SCAN single point with band energies, 7 runs (10 atoms, 196 k-points): from 7 s (bands at 320 k-points) to 38 s (bands at 1,870 k-points) on 16 vCPUs, summing to 2.1 min.", "BoltzTraP2, band interpolation and Boltzmann transport, 4 runs (10 atoms, 4 bands): from 2 s (95 irreducible k-points) to 14 s (1,870 irreducible k-points) on 4 vCPUs (AMD EPYC), summing to 24 s.", "Together these used 36 vCPU-minutes."]}}